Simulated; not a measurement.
{"formula": "Y6TeS12", "space_group": "R-3", "property": "Bader charges", "method": {"name": "r²SCAN, with Bader's analysis of the density", "program": "our DFT code", "known_error": "In our tests on over 100 crystals, our DFT code's and VASP's mean charges of an element differed by 0.01 e in the median, and by about 0.3 e at most, in perchlorates, where our DFT code's match a calculation with all the electrons."}, "notes": ["Sites are numbered by element in the order of the structure's list, and are given only where an element's atoms differ by 0.05 e or more.", "A Bader charge is not an oxidation state: in a salt it's usually smaller, and in an alloy it also counts how the atoms share the space.", "Our own script averages the atoms' charges, and gives any maximum of the density on a bond between two like atoms of a non-metal or metalloid to those atoms.", "Electrons between the atoms, as in an electride, count as an atom's unless the density has a maximum there.", "The values leave out spin–orbit coupling."], "values": {"mean_charges_e": {"Y": 2.05, "Te": 1.4, "S": -1.14}, "charges_of_unlike_sites_e": {"S1": -1.33, "S2": -0.96}, "mean_basin_volumes_Å3": {"Y": 14.7, "Te": 17.9, "S": 29.0}}, "structure": {"cell": {"a": 11.758, "c": 11.38}, "sites": [["Y", "18f", 0.0431, 0.2667, 0.6336], ["Te", "3a", 0, 0, 0], ["S", "18f", 0.0308, 0.2184, 0.3966], ["S", "18f", 0.0704, 0.2098, 0.8836]], "relaxed_in": "r²SCAN", "starting_structure": "a calculated one from the Alexandria database"}, "ground_state": {"method": "r²SCAN", "program": "our DFT code", "energy_above_hull_meV_per_atom": 85, "magnetic_order": "none"}, "notes_on_the_results": {"notes": ["The remaining notes are on the crystal's structure and ground state.", "The ground state's Fermi level lies about 1.6 eV below a gap of about 0.8 eV, with 2 holes between them for every 19 atoms."]}, "run_times": {"this_property": ["Our DFT code, r²SCAN single point with Bader charges (19 atoms, 250 k-points): 17 s on 16 vCPUs (AMD EPYC)."]}}